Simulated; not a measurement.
{"material": "amorphous Co₇₃Nb₁₄Fe₁₃", "nominal_atomic_percent": {"Co": 73.0, "Fe": 13.0, "Nb": 14.0}, "how_its_cells_were_made": "The learned potential PET-OMat-S 1.0 cooled 4 melts of about 100 atoms (starting temperature 1800 to 2000 K) at 14 to 130 K/ps, with its pressure corrected to DFT's, to 45% of their starting temperature, and then to 300 K in a few ps. VASP, in r²SCAN at one k-point, with collinear spin from a ferromagnetic start, then relaxed each glass's atoms and volume at 0 K. So fast a quench leaves more disorder than a real glass has, and the composition may really crystallise or unmix.", "cell": "Number 2 of 3. One cell's values scatter about the glass's.", "atoms_in_the_cell": {"Co": 74, "Fe": 13, "Nb": 14}, "structure": {"method": "A learned potential's quench, relaxed in r²SCAN by VASP.", "cubic_cell_side_angstrom": 10.663, "positions_angstrom": {"Co": [[9.13, 5.27, 10.0], [5.98, 7.71, 3.01], [9.55, 6.16, 7.42], [4.46, 9.18, 9.2], [10.04, 2.85, 5.2], [8.44, 1.06, 4.32], [5.15, 3.15, 7.15], [1.46, 7.36, 0.44], [9.39, 10.22, 2.93], [8.97, 5.46, 2.01], [0.51, 4.63, 8.88], [2.34, 5.69, 2.12], [4.18, 0.08, 2.44], [4.99, 8.7, 0.94], [1.47, 2.45, 4.2], [0.72, 2.68, 7.6], [7.16, 9.46, 4.69], [3.08, 3.14, 5.86], [6.1, 1.21, 3.82], [10.32, 1.92, 2.88], [6.9, 3.64, 8.98], [0.17, 4.57, 3.44], [7.52, 2.99, 5.72], [9.98, 3.37, 1.16], [7.37, 5.9, 8.73], [0.14, 6.96, 9.15], [8.45, 7.93, 9.28], [0.36, 6.82, 2.66], [9.08, 5.15, 5.12], [6.77, 0.79, 6.02], [0.04, 9.24, 10.02], [2.29, 6.18, 8.61], [0.34, 9.1, 1.73], [1.07, 9.53, 6.29], [4.77, 5.31, 8.51], [2.9, 4.82, 10.53], [2.72, 4.39, 3.99], [1.57, 0.43, 2.56], [8.48, 1.4, 1.5], [7.16, 5.92, 4.14], [6.4, 7.9, 7.75], [3.66, 5.57, 6.17], [2.82, 4.06, 8.06], [7.75, 9.74, 7.35], [3.1, 0.5, 9.44], [6.75, 9.46, 9.94], [0.09, 0.81, 0.63], [6.28, 5.0, 2.3], [5.68, 4.91, 10.65], [5.3, 9.5, 6.49], [1.92, 6.52, 4.45], [10.4, 7.13, 5.29], [4.4, 6.08, 3.84], [3.1, 1.66, 0.98], [0.19, 0.45, 4.58], [8.77, 9.58, 0.68], [4.03, 4.07, 1.9], [4.88, 9.48, 4.18], [3.24, 8.17, 5.39], [5.61, 7.4, 5.4], [3.15, 1.85, 7.77], [7.65, 3.72, 0.58], [3.16, 10.11, 7.17], [7.62, 1.82, 7.9], [1.58, 2.68, 9.98], [8.09, 7.46, 6.1], [5.69, 7.19, 9.76], [4.53, 6.39, 1.41], [1.48, 7.26, 6.81], [3.58, 2.07, 3.41], [8.93, 10.6, 9.2], [4.99, 0.29, 0.19], [0.83, 8.82, 4.01], [3.5, 7.25, 10.21]], "Fe": [[1.67, 1.18, 6.19], [7.15, 1.24, 10.29], [9.75, 7.32, 0.63], [10.05, 8.78, 7.68], [9.09, 3.88, 7.36], [0.56, 5.19, 0.56], [2.67, 10.4, 4.5], [4.06, 7.51, 7.55], [9.39, 9.38, 5.34], [4.39, 1.07, 5.61], [0.85, 0.44, 8.73], [1.97, 8.71, 8.72], [1.65, 3.2, 1.89]], "Nb": [[9.56, 2.45, 9.57], [7.19, 7.08, 0.92], [4.47, 2.86, 9.81], [6.78, 10.04, 2.09], [3.01, 8.17, 2.67], [5.29, 3.68, 4.44], [9.61, 0.97, 6.81], [8.15, 3.39, 3.27], [8.7, 7.79, 3.26], [0.93, 4.75, 6.13], [5.5, 0.61, 8.28], [5.77, 2.31, 1.67], [2.56, 9.74, 0.53], [6.57, 5.25, 6.53]]}}, "density": {"method": "The volume that VASP's r²SCAN gave after the learned potential's quench.", "known_error": "Against 31 measured amorphous metals it was 3% high on average, and its root-mean-square error in a change was 9%.", "g_per_cm3": 8.75}}